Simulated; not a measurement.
{"formula": "ZnSnAs2", "space_group": "I-42d", "property": "effective masses", "method": {"name": "r²SCAN+rVV10 without spin–orbit coupling or phonons, as the bare bands' conductivity masses, averaged over each edge's carriers at 300 K", "program": "The DFT code and BoltzTraP2 26.3.1"}, "notes": ["A carrier's mass is the harmonic mean over directions.", "The distance to the next band is the least at one k-point, among the states within 0.1 eV of the edge.", "A density-of-states mass gives the effective density of states at 300 K, and can lie under the conductivity mass where a band isn't parabolic.", "Spin–orbit coupling on its heavy atoms can change the masses markedly.", "The remaining notes are on the crystal's structure and ground state.", "The ground state's two gaps alone don't show whether spin–orbit coupling has inverted the bands."], "caution": "Some of these results are doubtful; see the notes after them.", "structure": {"cell": {"a": 5.84, "c": 11.715}, "sites": [["Zn", "4a", 0, 0, 0], ["Sn", "4b", 0, 0, 0.5], ["As", "8d", 0.2262, 0.25, 0.125]], "relaxed_in": "r²SCAN+rVV10", "starting_structure": "a measured one from the Crystallography Open Database"}, "values": {"electron_mass_mₑ": 0.035, "electron_masses_by_direction_mₑ": {"in the ab plane": 0.034, "along c": 0.036}, "electron_density_of_states_mass_mₑ": 0.03, "effective_density_of_conduction_states_at_300_K_per_cm3": 1.3e+17, "conduction_bottom_at": "Γ", "distance_to_the_next_conduction_band_eV": 0.95, "hole_mass_mₑ": 0.36, "hole_masses_by_direction_mₑ": {"in the ab plane": 0.36, "along c": 0.37}, "hole_density_of_states_mass_mₑ": 1.2, "effective_density_of_valence_states_at_300_K_per_cm3": 3.2e+19, "valence_top_at": "Γ", "distance_to_the_next_valence_band_eV": 0.0}, "measured": ["Measured: hole mass 0.43 m_e (single crystal, 296 K, Seebeck and Hall data).", "Measured: hole mass 0.35 m_e.", "Measured: hole mass 0.5 m_e (preliminary).", "Measured: hole mass 0.5 m_e (effective mass from transport measurements).", "Measured: hole mass 0.5 m_e (preliminary value)."], "ground_state": {"method": "r²SCAN+rVV10", "program": "dft", "energy_above_hull_meV_per_atom": 0, "magnetic_order": "none"}, "notes_on_the_results": {"notes": ["Three bands meet at the valence top.", "The gap of these bands, 0.37 eV, is well under HSE06's with spin–orbit coupling, 0.64, so a light band's mass is probably too light.", "The remaining notes are on the crystal's structure and ground state.", "In r²SCAN+rVV10, a gap as narrow as this crystal's is often half the real one, or less."], "on_the_method": {"known_error": "These bands' gap is far from HSE06's, which our tests don't cover, and a light band's mass can then be off by a factor of two or more."}}, "run_times": {"this_property": ["r²SCAN+rVV10 single point with band energies, 2 runs (8 atoms, 147 k-points): 14 s (bands at 1 k-point) and 30 s (bands at 30 k-points) on 4 vCPUs.", "r²SCAN+rVV10 single point with band energies, 5 runs (8 atoms, 147 k-points): from 15 s (bands at 120 k-points) to 38 s (bands at 258 k-points) on 16 vCPUs, summing to 2.2 min.", "BoltzTraP2, band interpolation and Boltzmann transport (8 atoms, 4 bands, 625 irreducible k-points): 17 s on 4 vCPUs (AMD EPYC).", "Together these used 40 vCPU-minutes."]}}